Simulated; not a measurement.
{"formula": "Ba4P2S", "space_group": "Fd-3m", "property": "phonon spectrum", "method": {"name": "harmonic phonons by finite displacements in r²SCAN+rVV10", "program": "The DFT code for the forces and phonopy 4.13 for the interpolation, with our own scripts for the force constants and sums", "known_error": "In our tests of r²SCAN on insulators without moments, the highest optical frequency at Γ, without any longitudinal shift, was typically 1.3% from the measured one (91 crystals) and the entropy at 298 K 1.2% (62), with nine in ten within about 6 and 4%, but one soft polar mode was 30% too low."}, "notes": ["The force constants are from frozen waves at 3 distinct wavevectors, on a superlattice that is at least 18 Å across.", "The LO–TO splitting is from Born charges and ε∞ found by perturbation theory with r²SCAN.", "The optical frequencies at Γ are without the shift of the longitudinal modes.", "The sums over the modes are given whether or not the crystal survives to each temperature, and leave out anharmonicity and thermal expansion.", "An instability between the calculated wavevectors could be missed, as could a weak one to a uniform strain.", "The Debye temperature is that of a Debye spectrum with the same mean frequency, and can lie far from the usual one, which rests on the sound waves.", "The dispersion's lines are in the reciprocal axes of the conventional cell, and run from Γ up to the wave that doubles the primitive cell. A point with * is interpolated, which is least sure for the lowest branches, and can make a real mode imaginary. At ζ = 0 the longitudinal modes have their shift for that direction.", "The remaining notes are on the crystal's structure and ground state.", "The gap in r²SCAN+rVV10 is typically 20 to 30% too narrow, by our tests."], "caution": "The crystal's structure or ground state is in some doubt; see the notes after the results.", "values": {"has_imaginary_modes": false, "highest_frequency_cm-1": 254, "optical_frequencies_at_gamma_cm-1": [36, 36, 36, 53, 53, 53, 69, 69, 69, 72, 72, 72, 76, 76, 91, 91, 113, 113, 113, 114, 133, 162, 162, 162, 164, 164, 164, 173, 173, 173, 176, 176, 193, 193, 193, 230, 230, 230, 245], "highest_longitudinal_frequency_at_gamma_cm-1": 254, "frequencies_at_zone_boundary_cm-1": {"L": [21, 21, 28, 36, 36, 56, 56, 66, 71, 71, 71, 72, 73, 73, 77, 84, 84, 90, 90, 90, 103, 103, 111, 114, 163, 164, 164, 166, 168, 168, 171, 171, 177, 190, 190, 196, 196, 218, 218, 238, 244, 248], "X": [26, 26, 37, 37, 63, 63, 64, 64, 67, 67, 69, 69, 78, 78, 85, 85, 85, 85, 87, 87, 93, 93, 109, 109, 164, 164, 169, 169, 170, 170, 170, 170, 176, 176, 206, 206, 216, 216, 219, 219, 242, 242]}, "dispersion_cm-1": {"(ζ, 0, 0)": {"ζ = 0": [0, 0, 0, 36, 36, 36, 53, 53, 55, 69, 69, 69, 71, 71, 71, 76, 76, 91, 91, 113, 113, 113, 114, 133, 162, 162, 164, 164, 164, 168, 173, 173, 173, 176, 176, 193, 193, 229, 230, 230, 245, 254], "ζ = 1/2*": [19, 19, 36, 36, 37, 49, 59, 59, 59, 67, 69, 69, 72, 76, 78, 78, 81, 86, 96, 104, 104, 106, 110, 122, 163, 163, 166, 169, 169, 170, 170, 173, 173, 174, 190, 197, 197, 227, 227, 229, 244, 247], "ζ = 1": [26, 26, 37, 37, 63, 63, 64, 64, 67, 67, 69, 69, 78, 78, 85, 85, 85, 85, 87, 87, 93, 93, 109, 109, 164, 164, 169, 169, 170, 170, 170, 170, 176, 176, 206, 206, 216, 216, 219, 219, 242, 242]}, "(ζ, ζ, 0)": {"ζ = 0": [0, 0, 0, 36, 36, 36, 53, 53, 55, 69, 69, 69, 71, 71, 71, 76, 76, 91, 91, 113, 113, 113, 114, 133, 162, 162, 164, 164, 164, 168, 173, 173, 173, 176, 176, 193, 193, 229, 230, 230, 245, 254], "ζ = 1/2*": [19, 30, 36, 38, 44, 56, 56, 59, 59, 64, 69, 75, 77, 77, 79, 83, 87, 88, 93, 94, 97, 105, 109, 115, 164, 164, 165, 166, 167, 169, 171, 172, 178, 185, 189, 199, 199, 216, 224, 235, 243, 246], "ζ = 1": [26, 26, 37, 37, 63, 63, 64, 64, 67, 67, 69, 69, 78, 78, 85, 85, 85, 85, 87, 87, 93, 93, 109, 109, 164, 164, 169, 169, 170, 170, 170, 170, 176, 176, 206, 206, 216, 216, 219, 219, 242, 242]}, "(ζ, ζ, ζ)": {"ζ = 0": [0, 0, 0, 36, 36, 36, 53, 53, 55, 69, 69, 69, 71, 71, 71, 76, 76, 91, 91, 113, 113, 113, 114, 133, 162, 162, 164, 164, 164, 168, 173, 173, 173, 176, 176, 193, 193, 229, 230, 230, 245, 254], "ζ = 1/4*": [13, 13, 32, 37, 40, 40, 58, 58, 64, 64, 66, 72, 73, 73, 74, 78, 78, 92, 92, 102, 108, 108, 112, 125, 163, 163, 164, 167, 167, 169, 172, 172, 173, 183, 183, 193, 193, 225, 225, 233, 244, 252], "ζ = 1/2": [21, 21, 28, 36, 36, 56, 56, 66, 71, 71, 71, 72, 73, 73, 77, 84, 84, 90, 90, 90, 103, 103, 111, 114, 163, 164, 164, 166, 168, 168, 171, 171, 177, 190, 190, 196, 196, 218, 218, 238, 244, 248]}}, "density_of_states": {"bin_width_cm-1": 20, "percent_of_modes": [1, 9, 8, 18, 14, 7, 0, 0, 22, 6, 5, 5, 5]}, "mean_frequency_cm-1": 123, "mean_frequency_by_element_cm-1": {"Ba": 82, "P": 188, "S": 157}, "debye_temperature_of_the_mean_frequency_K": 236, "widest_gap_cm-1": 29, "branch_groups": [{"branches": 24, "range_cm-1": [0, 133], "kinetic_energy_percent": {"Ba": 91}}, {"branches": 18, "range_cm-1": [162, 254], "kinetic_energy_percent": {"P": 60, "S": 28, "Ba": 12}}], "zero_point_energy_meV_per_atom": 22.8, "vibrational_free_energy_meV_per_atom": {"50 K": 21, "100 K": 14, "200 K": -13, "298 K": -52, "600 K": -216, "1000 K": -493}, "vibrational_entropy_J_per_K_mol_atoms": {"50 K": 8.0, "100 K": 18.6, "200 K": 33.4, "298 K": 42.8, "600 K": 59.9, "1000 K": 72.6}, "isochoric_heat_capacity_J_per_K_mol_atoms": {"50 K": 11.5, "100 K": 18.9, "200 K": 23.0, "298 K": 24.0, "600 K": 24.7, "1000 K": 24.9}, "isochoric_specific_heat_at_298_K_J_per_g_K": 0.262, "mean_on_site_force_constant_N_per_m": {"Ba": 67, "P": 69, "S": 50}, "rms_displacement_along_one_axis_at_298_K_Å": {"Ba": 0.146, "P": 0.155, "S": 0.156}, "rms_displacement_along_one_axis_at_0_K_Å": {"Ba": 0.044, "P": 0.061, "S": 0.064}}, "structure": {"origin_choice": 2, "cell": {"a": 13.28}, "sites": [["Ba", "32e", 0.2395, 0.2395, 0.2395], ["P", "16c", 0, 0, 0], ["S", "8b", 0.375, 0.375, 0.375]], "relaxed_in": "r²SCAN+rVV10", "starting_structure": "a calculated one from the Alexandria database"}, "ground_state": {"method": "r²SCAN+rVV10", "program": "dft", "energy_above_hull_meV_per_atom": 153, "magnetic_order": "none"}, "notes_on_the_results": {"notes": ["The zone's boundary is listed only where a wave doubles the cell. The softest mode there has 87% of its kinetic energy on Ba and 10% on P, and moves the atoms mostly across the wavevector.", "The remaining notes are on the crystal's structure and ground state.", "The crystal lies 153 meV per atom above another structure of this formula, one from our own calculations in space group I-42d."]}, "run_times": {"this_property": ["r²SCAN+rVV10 single point (14 atoms, 4×4×4 k-mesh): 21 s on 4 vCPUs (AMD EPYC).", "r²SCAN+rVV10 single point, 14 runs: from 18 s (14 atoms, 4×4×4 k-mesh) to 42 s (28 atoms, 32 k-points) on 16 vCPUs (AMD EPYC), summing to 7.5 min.", "r²SCAN DFPT permittivity and Born charges with their ground state (14 atoms, 4×4×4 k-mesh, further k-points of its own for the field's response): 16 s on 16 vCPUs (AMD EPYC).", "phonopy, phonon spectrum and thermal properties from given force constants (14 atoms): 2 s on 4 vCPUs (AMD EPYC).", "phonopy, phonon density of states from given force constants (14 atoms): 2 s on 4 vCPUs (AMD EPYC).", "phonopy, phonon dispersion from given force constants (14 atoms): 2 s on 4 vCPUs (AMD EPYC).", "Together these used 2.1 vCPU-hours."]}}